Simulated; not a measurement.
{"formula": "Pd8SnTe2", "space_group": "C2/m", "property": "Bader charges", "method": {"name": "r²SCAN, with Bader's analysis of the density", "program": "our DFT code", "known_error": "In our tests on over 100 crystals, our DFT code's and VASP's mean charges of an element differed by 0.01 e in the median, and by about 0.3 e at most, in perchlorates, where our DFT code's match a calculation with all the electrons."}, "notes": ["Sites are numbered by element in the order of the structure's list, and are given only where an element's atoms differ by 0.05 e or more.", "A Bader charge is not an oxidation state: in a salt it's usually smaller, and in an alloy it also counts how the atoms share the space.", "Our own script averages the atoms' charges, and gives any maximum of the density on a bond between two like atoms of a non-metal or metalloid to those atoms.", "Electrons between the atoms, as in an electride, count as an atom's unless the density has a maximum there.", "The values leave out spin–orbit coupling."], "structure": {"cell": {"a": 15.283, "b": 4.114, "c": 6.348, "beta": 108.93}, "sites": [["Pd", "4i", 0.0852, 0, 0.4505], ["Pd", "4i", 0.1774, 0, 0.9321], ["Pd", "4i", 0.3604, 0, 0.7998], ["Pd", "4i", 0.4633, 0, 0.2556], ["Sn", "2a", 0, 0, 0], ["Te", "4i", 0.3069, 0, 0.3401]], "relaxed_in": "r²SCAN", "starting_structure": "a calculated one from the Alexandria database"}, "values": {"mean_charges_e": {"Pd": -0.18, "Sn": 0.86, "Te": 0.27}, "charges_of_unlike_sites_e": {"Pd1": -0.17, "Pd2": -0.16, "Pd3": -0.16, "Pd4": -0.21}, "mean_basin_volumes_Å3": {"Pd": 16.5, "Sn": 15.8, "Te": 20.5}}, "ground_state": {"method": "r²SCAN", "program": "our DFT code", "energy_above_hull_meV_per_atom": 15, "magnetic_order": "none"}, "run_times": {"this_property": ["Our DFT code, r²SCAN single point with Bader charges (11 atoms, 512 k-points): 24 s on 16 vCPUs (AMD EPYC)."]}}